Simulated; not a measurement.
{"formula": "LaRhPt", "space_group": "Imma", "property": "Bader charges", "method": {"name": "r²SCAN, with Bader's analysis of the density", "program": "our DFT code", "known_error": "In our tests on over 100 crystals, our DFT code's and VASP's mean charges of an element differed by 0.01 e in the median, and by about 0.3 e at most, in perchlorates, where our DFT code's match a calculation with all the electrons."}, "notes": ["A Bader charge is not an oxidation state: in a salt it's usually smaller, and in an alloy it also counts how the atoms share the space.", "Our own script averages the atoms' charges, and gives any maximum of the density on a bond between two like atoms of a non-metal or metalloid to those atoms.", "Electrons between the atoms, as in an electride, count as an atom's unless the density has a maximum there.", "The values leave out spin–orbit coupling."], "values": {"mean_charges_e": {"La": 1.44, "Rh": -0.55, "Pt": -0.89}, "mean_basin_volumes_Å3": {"La": 19.5, "Rh": 18.1, "Pt": 20.2}}, "structure": {"cell": {"a": 5.432, "b": 5.499, "c": 7.738}, "sites": [["La", "4e", 0, 0.25, 0.6259], ["Rh", "4a", 0, 0, 0], ["Pt", "4c", 0.25, 0.25, 0.25]], "relaxed_in": "r²SCAN", "starting_structure": "a calculated one from the Open Quantum Materials Database"}, "ground_state": {"method": "r²SCAN", "program": "our DFT code", "energy_above_hull_meV_per_atom": 0, "magnetic_order": "none"}, "run_times": {"this_property": ["Our DFT code, r²SCAN single point with Bader charges (6 atoms, 9×9×9 k-mesh): 24 s on 4 vCPUs (AMD EPYC)."]}}